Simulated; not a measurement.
{"formula": "MnAl", "space_group": "I4_1/amd", "property": "relaxed structure and formation energy", "method": {"name": "r²SCAN", "program": "dft", "known_error": "On magnetic metals in our tests, it missed measured formation enthalpies by 0.08 eV per atom and volumes by 2% on average. Its competing phases and elements may have used any of our builds. Put on one zero, their energies agreed within 0.13 meV per atom in nine of ten, but about one magnetic run in fifty ended in another state."}, "notes": ["A learned potential took the relaxation's first steps, and DFT finished it. No distortion of lower symmetry was looked for, except any that an order of spins or orbitals brings, so the crystal may be unstable against one.", "The hull is built from a list of measured and predicted phases of these elements, in the same method. Most of those were relaxed by a learned potential and then loosely by DFT, which in a few left the potential's cell as it was.", "In our tests the cohesive energies of 22 transition metals missed by 0.4 eV per atom on average, and a compound carries its elements' errors in proportion.", "The states at the Fermi level are averaged over about 0.1 eV.", "The formation energy is relative to antiferromagnetic δ-Mn (lower in r²SCAN than its usual form) and fcc Al.", "r²SCAN can give a metal moments that are too large, or that the real one lacks, and can choose the wrong order.", "r²SCAN's large moments on Mn made several metals' volumes over 5% too large in our tests."], "caution": "Some of these results are doubtful; see the notes after them.", "values": {"formation_energy_eV_per_atom": -0.287, "energy_above_hull_meV_per_atom": 37, "cohesive_energy_eV_per_atom": 3.7, "band_gap_eV": 0.0, "states_at_fermi_level_per_eV_per_atom": 0.36, "unenhanced_sommerfeld_coefficient_mJ_per_K2_per_mol_of_atoms": 0.85, "density_g_per_cm3": 4.88, "volume_Å3_per_atom": 13.93, "magnetic_order": "ferromagnetic", "kind_of_order_is_decided_in_this_method": true, "net_moment_μB_per_formula_unit": 3.01, "dimensions_of_bonding": 3, "is_polar": false, "nearest_neighbours_Å": {"Mn–Al": 2.6}, "neighbours": {"Mn": "8 Al (4 at 2.60 and 4 at 2.76 Å) and 4 Mn at 2.76 Å [cuboctahedron]", "Al": "8 Mn (4 at 2.60 and 4 at 2.76 Å) and 4 Al at 2.76 Å [cuboctahedron]"}, "lowest_mixture_of_other_formulas": [{"formula": "Mn3Al5", "space_group": "I4/mmm", "share_of_atoms": 0.5, "formation_energy_eV_per_atom": -0.283, "structure_is_from": "Alexandria"}, {"formula": "Mn5Al3", "space_group": "Cmmm", "share_of_atoms": 0.5, "formation_energy_eV_per_atom": -0.234, "structure_is_by_analogy": true}], "energy_above_that_mixture_meV_per_atom": -28}, "measured": ["Measured on MnAl (τ (L1_0), P4/mmm): density 5.2 g/cm³.", "Measured on MnAl (phase not stated): formation enthalpy -43.4 kJ/mol."], "structure": {"origin_choice": 2, "cell": {"a": 3.673, "c": 8.257}, "sites": [["Mn", "4a", 0, 0.75, 0.125], ["Al", "4b", 0, 0.25, 0.375]], "relaxed_in": "r²SCAN", "before_relaxation": {"source": "a calculated one from the Alexandria database", "space_group": "I4_1/amd", "origin_choice": 2, "cell": {"a": 3.65, "c": 8.231}, "sites": [["Mn", "4a", 0, 0.75, 0.125], ["Al", "4b", 0, 0.25, 0.375]]}}, "notes_on_the_results": {"notes": ["In a separate calculation of its elastic constants at 0 K, a strain lowered the structure's energy, so it came out mechanically unstable. These values are for it undistorted.", "The crystal lies 37 meV per atom above another structure of this formula, one from the Materials Project in space group P4/mmm. That structure has a formation energy of −0.324 eV per atom and 13.9 Å³ per atom, and is listed with 2 atoms in its primitive cell. On its own mesh of k-points, that structure's gap is zero in r²SCAN."]}, "run_times": {"relaxation_and_ground_state": ["The learned potential PET-OMat, first guess at the structure, which DFT may not use (4 atoms): 8 s on 4 vCPUs (AMD EPYC).", "r²SCAN single point, 6 runs (spin-polarised): from 6 s (4 atoms, 200 k-points) to 13 s (8 atoms, 72 k-points) on 4 vCPUs (Intel Xeon), summing to 57 s.", "r²SCAN single point, 7 runs (spin-polarised): from 5 s (8 atoms, 432 k-points, light settings) to 31 s (16 atoms, 400 k-points) on 16 vCPUs, summing to 85 s.", "r²SCAN relaxation, 3 runs (4 atoms, 800 k-points, spin-polarised): from 13 s (2 steps) to 23 s (6 steps) on 4 vCPUs (Intel Xeon), summing to 57 s.", "r²SCAN relaxation, 6 runs (spin-polarised): from 17 s (8 atoms, 384 k-points, 7 steps) to 43 s (16 atoms, 180 k-points, 6 steps) on 16 vCPUs (Intel Xeon), summing to 2.4 min.", "r²SCAN single point with band energies (4 atoms, 3,888 k-points, bands at 336 k-points, spin-polarised): 7 s on 16 vCPUs (Intel Xeon).", "Together these used 70 vCPU-minutes."]}}